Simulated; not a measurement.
{"series": "Reduction of M(IV) with 2 × fluoride, at a net charge of −1, to M(II), with a proton for each electron", "what_changes": "the element M", "about": "These values are gathered from the members' own records, and the series may have further members that aren't given here. A pair of members is compared in the methods that have both. The methods disagree on it if two put it in opposite orders, each by more than any stated margin, and it's otherwise too close to tell if one is within that margin. Signs are counted likewise. A percentage is null where the mean size is within the margin. Agreement between methods doesn't show that they're right.", "quantities": [{"quantity": "standard potential against the hydrogen electrode, in V, with 12 outer waters", "methods_and_checks": ["Single points in def2-TZVPD and SMD water, with any CCSD(T) in a local approximation (DLPNO) and near its basis limit, on B3LYP-D4's structures and vibrations of the lowest forms that a learned potential proposed, at 25 °C. Any CCSD(T) has ωB97M-V's outer waters. All methods share their arrangements, which scatter by about 6 kJ/mol a solute, so small differences between members may be chance. Against 76 potentials that were measured, or follow from measured constants, ωB97M-V's values with 12 outer waters were 0.20 V off on average (34% of their mean size), with a mean error of +0.12. The other methods' average misses were: PBE0-D3(BJ) 0.19, r²SCAN-D4 0.31, CCSD(T) 0.08 (on 12). Between like-charged cases that differ only in the ion or the ligand, the 104 changes were off by 35% of their measured mean size, and 96% of the 83 of 0.2 V or more had the right sign. Within one oxidation state, the 46 changes were off by 14% of their measured mean size, and 100% of the 35 of 0.2 V or more had the right sign. The check of ωB97M-V, whose marks were 0.3 V, 50% and 85%, was passed."], "members": [{"member": "Ge", "note": "[GeF₂(OH)₃]⁻ + 2 H⁺ + 2 e⁻ ⇌ [GeF₂(OH)]⁻ + 2 H₂O.", "ωB97M-V": -0.21, "PBE0-D3(BJ)": -0.13, "r²SCAN-D4": -0.26, "CCSD(T)": -0.16}, {"member": "Sn", "note": "[SnF₂(OH)₃(H₂O)]⁻ + 2 H⁺ + 2 e⁻ ⇌ [SnF₂(OH)]⁻ + 3 H₂O.", "ωB97M-V": 0.12, "PBE0-D3(BJ)": 0.27, "r²SCAN-D4": 0.07, "CCSD(T)": 0.08}], "agreement": {"margin": 0.05, "all methods": {"on_each_member's_sign": {"agree": 2, "disagree": 0}, "on_each_pair's_order": {"agree": 1, "disagree": 0}}, "PBE0-D3(BJ) against ωB97M-V": {"on_each_member's_sign": {"agree": 2, "disagree": 0}, "on_each_pair's_order": {"agree": 1, "disagree": 0}, "mean_difference": 0.115, "mean_absolute_difference_as_percent_of_the_mean_size": 69.7, "mean_absolute_difference_in_changes_between_members_as_percent_of_their_mean_size": 21.2}, "r²SCAN-D4 against ωB97M-V": {"on_each_member's_sign": {"agree": 2, "disagree": 0}, "on_each_pair's_order": {"agree": 1, "disagree": 0}, "mean_difference": -0.05, "mean_absolute_difference_as_percent_of_the_mean_size": 30.3, "mean_absolute_difference_in_changes_between_members_as_percent_of_their_mean_size": 0.0}, "CCSD(T) against ωB97M-V": {"on_each_member's_sign": {"agree": 2, "disagree": 0}, "on_each_pair's_order": {"agree": 1, "disagree": 0}, "mean_difference": 0.005, "mean_absolute_difference_as_percent_of_the_mean_size": 27.3, "mean_absolute_difference_in_changes_between_members_as_percent_of_their_mean_size": 27.3}}}, {"quantity": "standard potential against the hydrogen electrode, in V, with no outer waters", "methods_and_checks": ["Single points in def2-TZVPD and SMD water, with any CCSD(T) in a local approximation (DLPNO) and near its basis limit, on B3LYP-D4's structures and vibrations of the lowest forms that a learned potential proposed, at 25 °C. Each species' form was chosen by ωB97M-V, allowing for outer waters, and so needn't be its lowest without them, or in another method. Against 76 potentials that were measured, or follow from measured constants, ωB97M-V's values with no outer waters were 0.47 V off on average (83% of their mean size), with a mean error of +0.43. The other methods' average misses were: PBE0-D3(BJ) 0.36, r²SCAN-D4 0.27, LC-ωPBE-D3(BJ) 0.44, CCSD(T) 0.29 (on 12). Between like-charged cases that differ only in the ion or the ligand, the 104 changes were off by 29% of their measured mean size, and 99% of the 83 of 0.2 V or more had the right sign. Within one oxidation state, the 46 changes were off by 18% of their measured mean size, and 100% of the 35 of 0.2 V or more had the right sign. The check of ωB97M-V, whose marks were 0.3 V, 50% and 85%, was missed."], "members": [{"member": "Ge", "note": "[GeF₂(OH)₃]⁻ + 2 H⁺ + 2 e⁻ ⇌ [GeF₂(OH)]⁻ + 2 H₂O.", "ωB97M-V": -0.14, "PBE0-D3(BJ)": -0.13, "r²SCAN-D4": -0.26, "LC-ωPBE-D3(BJ)": -0.23, "CCSD(T)": -0.09}, {"member": "Sn", "note": "[SnF₂(OH)₃(H₂O)]⁻ + 2 H⁺ + 2 e⁻ ⇌ [SnF₂(OH)]⁻ + 3 H₂O.", "ωB97M-V": 0.31, "PBE0-D3(BJ)": 0.38, "r²SCAN-D4": 0.21, "LC-ωPBE-D3(BJ)": 0.24, "CCSD(T)": 0.27}], "agreement": {"margin": 0.05, "all methods": {"on_each_member's_sign": {"agree": 2, "disagree": 0}, "on_each_pair's_order": {"agree": 1, "disagree": 0}}, "PBE0-D3(BJ) against ωB97M-V": {"on_each_member's_sign": {"agree": 2, "disagree": 0}, "on_each_pair's_order": {"agree": 1, "disagree": 0}, "mean_difference": 0.04, "mean_absolute_difference_as_percent_of_the_mean_size": 17.8, "mean_absolute_difference_in_changes_between_members_as_percent_of_their_mean_size": 13.3}, "r²SCAN-D4 against ωB97M-V": {"on_each_member's_sign": {"agree": 2, "disagree": 0}, "on_each_pair's_order": {"agree": 1, "disagree": 0}, "mean_difference": -0.11, "mean_absolute_difference_as_percent_of_the_mean_size": 48.9, "mean_absolute_difference_in_changes_between_members_as_percent_of_their_mean_size": 4.4}, "LC-ωPBE-D3(BJ) against ωB97M-V": {"on_each_member's_sign": {"agree": 2, "disagree": 0}, "on_each_pair's_order": {"agree": 1, "disagree": 0}, "mean_difference": -0.08, "mean_absolute_difference_as_percent_of_the_mean_size": 35.6, "mean_absolute_difference_in_changes_between_members_as_percent_of_their_mean_size": 4.4}, "CCSD(T) against ωB97M-V": {"on_each_member's_sign": {"agree": 2, "disagree": 0}, "on_each_pair's_order": {"agree": 1, "disagree": 0}, "mean_difference": 0.005, "mean_absolute_difference_as_percent_of_the_mean_size": 20.0, "mean_absolute_difference_in_changes_between_members_as_percent_of_their_mean_size": 20.0}}}]}